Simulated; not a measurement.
{"formula": "Ca0.25La0.75VO3", "space_group": "Pnma", "property": "random alloy", "of": {"alloy": "Ca1-xLaxVO3", "x": 0.75}, "method": {"name": "r²SCAN+U (U = 1 eV on V) on a special quasirandom cell of 80 atoms, at 0 K and without the entropy of mixing; the gap is HSE06's without spin–orbit coupling, from that cell's highest filled level to its lowest empty one", "program": "The DFT code, and icet 4.0 for the arrangement", "known_error": "In our tests on seven magnetic oxides of Ti or V, HSE06's gap was 0.9 to 2.2 eV wider than the measured one."}, "notes": ["The gap is that of one small arrangement, whose outermost levels may lie on a few atoms, so it can differ in a larger cell.", "In our tests two codes' mixing energies differed by up to 1.3 meV per atom, which here would be 0.03 eV in the interaction parameter.", "HSE06 can hold up the moments of an open d shell, and open a false gap in a compound that is really a metal, or make a real gap far too wide.", "r²SCAN+U can choose the wrong magnetic order for an end member, or give one to a crystal that really has none.", "The cell holds only 4 Ca atoms, so it is a rough stand-in for a random alloy.", "The formation energy is relative to fcc Ca, double hcp La, V's fitted energy and O₂'s fitted energy."], "caution": "Some of these results are doubtful; see the notes after them.", "values": {"band_gap_eV": 1.51, "mixing_energy_meV_per_atom": -1.6, "interaction_parameter_eV_per_shared_site": -0.043, "formation_energy_eV_per_atom": -3.187, "net_spin_moment_μB_per_atom": null, "mean_sizes_of_spin_moments_in_atomic_spheres_μB": {"V": 1.3}, "density_g_per_cm3": 5.99, "volume_Å3_per_atom": 11.81, "volume_above_vegards_law_percent": 0.2}, "structure": {"cell": {"a": 5.489, "b": 7.833, "c": 5.494}, "sites": [[{"Ca": 0.25, "La": 0.75}, "4c", 0.0295, 0.25, 0.4948], ["V", "4a", 0, 0, 0], ["O", "4c", 0.4865, 0.25, 0.5707], ["O", "8d", 0.2197, 0.5376, 0.7154]], "relaxed_in": "r²SCAN+U", "starting_structure": "one between the relaxed CaVO3 and LaVO3, both begun in the structure of CaVO3, which is a calculated one from the Materials Project"}, "ground_state": {"method": "r²SCAN+U", "program": "dft", "energy_above_hull_meV_per_atom": 3}, "notes_on_the_results": {"notes": ["Among measured and predicted phases the hull is of LaVO3 (Pnma) and CaLaV2O6 (Pmn2_1), and lies 5 meV per atom below the end members in this structure, from which the mixing energy is taken.", "The cell's spins were started in the antiferromagnetic order that was found for LaVO3, with its ions' orbitals filled as in the end members. No other start was tried, so a lower state may exist, and a real alloy's spins may be disordered. The mixing energy is taken from each end member's own lowest state, which for CaVO3 is antiferromagnetic.", "A U can give moments to a compound with one d electron that really has none, as it does the metal SrVO₃, and VO₂, whose ions really pair. An end member here has similarly small moments, so the alloy's values may share that doubt.", "The structure is the supercell's average, in CaVO3's symmetry, and the atoms lie up to 0.13 Å from its sites. A learned potential took the relaxation's first steps, and DFT finished it.", "The cell's net moment of 0.02 μB per atom doesn't count as a value, since it may depend on this one arrangement, and on how its spins were started."]}, "run_times": {"this_property": ["r²SCAN+U single point, 15 runs (20 atoms): from 11 s (36 k-points, light settings) to 48 s (24 k-points, spin-polarised, light settings) on 4 vCPUs (AMD EPYC), summing to 6.3 min.", "r²SCAN+U single point, 40 runs (spin-polarised): from 10 s (20 atoms, 192 k-points, light settings) to 9.0 min (80 atoms, 48 k-points) on 16 vCPUs, summing to 24 min.", "r²SCAN+U search for the lowest filling of the orbitals, 5 runs (20 atoms, spin-polarised, light settings): from 15 s to 8.1 min (both of those: 18 k-points) on 4 vCPUs (AMD EPYC), summing to 20 min.", "r²SCAN+U relaxation, 9 runs (spin-polarised): from 18 s (20 atoms, 96 k-points, 10 steps) to 12 min (80 atoms, 3×3×3 k-mesh, 7 steps) on 16 vCPUs, summing to 19 min.", "r²SCAN+U single point with band energies, 8 runs (spin-polarised): from 16 s (20 atoms, 200 k-points, bands at 10 k-points) to 20 min (80 atoms, 48 k-points, bands at 119 k-points) on 16 vCPUs (AMD EPYC), summing to 34 min.", "The learned potential PET-OMat, first guess at the structure, which DFT may not use (20 atoms): 9 s on 4 vCPUs (AMD EPYC).", "The learned potential PET-OMat, relaxations of the shaken end members, with the choice of their supercell (80 atoms): 37 s on 4 vCPUs (AMD EPYC).", "icet and the learned potential PET-OMat, search for a special quasirandom structure, and its relaxation to start DFT from (80 atoms): 45 s on 4 vCPUs (AMD EPYC).", "r²SCAN+U relaxation, unconverged (80 atoms, 3×3×3 k-mesh, spin-polarised, 6 steps): 29 min on 16 vCPUs (AMD EPYC).", "HSE06 single point with band energies (80 atoms, 8 k-points, bands at 2 k-points, spin-polarised): 11 min on 32 vCPUs (AMD EPYC).", "Together these used 36 vCPU-hours.", "Its runs, timed or not, include those on its pure end members."]}}